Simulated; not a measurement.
{"formula": "HfTi3Se", "space_group": "Pnma", "property": "Bader charges", "method": {"name": "r²SCAN, with Bader's analysis of the density", "program": "our DFT code", "known_error": "In our tests on over 100 crystals, our DFT code's and VASP's mean charges of an element differed by 0.01 e in the median, and by about 0.3 e at most, in perchlorates, where our DFT code's match a calculation with all the electrons."}, "notes": ["Sites are numbered by element in the order of the structure's list, and are given only where an element's atoms differ by 0.05 e or more.", "A Bader charge is not an oxidation state: in a salt it's usually smaller, and in an alloy it also counts how the atoms share the space.", "Our own script averages the atoms' charges, and gives any maximum of the density on a bond between two like atoms of a non-metal or metalloid to those atoms.", "Electrons between the atoms, as in an electride, count as an atom's unless the density has a maximum there.", "The values leave out spin–orbit coupling.", "The remaining notes are on the crystal's structure and ground state.", "r²SCAN can give a metal moments that are too large, or that the real one lacks, and can choose the wrong order."], "caution": "The crystal's structure or ground state is in some doubt; see the notes after the results.", "values": {"mean_charges_e": {"Hf": 0.51, "Ti": 0.41, "Se": -1.74}, "charges_of_unlike_sites_e": {"Ti1": 0.48, "Ti2": 0.3, "Ti3": 0.45}, "mean_basin_volumes_Å3": {"Hf": 20.7, "Ti": 15.2, "Se": 21.8}}, "structure": {"cell": {"a": 8.711, "b": 3.428, "c": 11.802}, "sites": [["Hf", "4c", 0.1554, 0.25, 0.0027], ["Ti", "4c", 0.0626, 0.25, 0.4158], ["Ti", "4c", 0.3291, 0.25, 0.2931], ["Ti", "4c", 0.4244, 0.25, 0.7194], ["Se", "4c", 0.1523, 0.25, 0.6275]], "relaxed_in": "r²SCAN", "starting_structure": "a calculated one from the Alexandria database"}, "ground_state": {"method": "r²SCAN", "program": "our DFT code", "energy_above_hull_meV_per_atom": 50, "magnetic_order": "antiferromagnetic"}, "notes_on_the_results": {"notes": ["The remaining notes are on the crystal's structure and ground state.", "In its magnetic order, a distortion shifts atoms by up to 0.01 Å, which is averaged out in the structure that is given."]}, "run_times": {"this_property": ["Our DFT code, r²SCAN single point with Bader charges (40 atoms, 120 k-points, spin-polarised): 9.0 min on 16 vCPUs (Intel Xeon)."]}}